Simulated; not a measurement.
{"formula": "NaFe(SeO4)2", "space_group": "C2/m", "property": "magnetic ground state among collinear orders", "method": {"name": "r²SCAN+U (U = 2.5 eV on Fe)", "program": "dft", "known_error": "On oxides and halides with a U in our tests, it told rightly whether a magnet has a net moment or is an antiferromagnet in 158 of 184, missed measured ordered moments by 0.3 μB on average, and gave an order to 10 of 11 that really have none. Its competing phases and elements may have used one too. Put on one zero, their energies agreed within 0.13 meV per atom in nine of ten, but about one magnetic run in fifty ended in another state."}, "notes": ["The moments are spins alone, and a site's is that within a sphere whose radius is about 0.4 of its atom's shortest bond.", "A label such as O1 counts that element's sites, in the structure's order.", "In our tests on oxides, the gap in r²SCAN with a U missed measured ones by 0.5 eV on average, and was about as often too wide as too narrow."], "caution": "Some of these results are doubtful; see the notes after them.", "values": {"magnetic_order": "antiferromagnetic", "kind_of_order_is_decided_in_this_method": true, "net_moment_μB_per_formula_unit": 0.0, "site_moments_μB": {"Fe": [4.02, -4.02], "O1": [0.08, -0.08], "O3": [0.06, -0.06]}, "list_of_orders": [{"order": "the ground state's order (spins opposed in half of the Fe–Fe pairs at 4.94 Å and none at 7.12 Å)", "energy_meV_per_magnetic_atom": -8.3}, {"order": "spins opposed in half of the Fe–Fe pairs at 4.94 Å and all at 7.12 Å", "energy_meV_per_magnetic_atom": -8.3}, {"order": "spins opposed in none of the Fe–Fe pairs at 4.94 Å and all at 7.12 Å", "energy_meV_per_magnetic_atom": 0.0}, {"order": "parallel spins", "energy_meV_per_magnetic_atom": 0}, {"order": "spins opposed in all of the Fe–Fe pairs at 4.94 Å and none at 7.12 Å", "energy_meV_per_magnetic_atom": 0.3}]}, "structure": {"cell": {"a": 8.241, "b": 5.465, "c": 7.124, "beta": 91.63}, "sites": [["Na", "2a", 0, 0, 0], ["Fe", "2c", 0, 0, 0.5], ["Se", "4i", 0.3626, 0, 0.7251], ["O", "4i", 0.2374, 0, 0.54], ["O", "4i", 0.2804, 0, 0.9266], ["O", "8j", 0.0194, 0.2538, 0.2925]], "relaxed_in": "r²SCAN+U (U = 2.5 eV on Fe)", "starting_structure": "a measured one from the Crystallography Open Database"}, "ground_state": {"method": "r²SCAN+U", "program": "dft", "energy_above_hull_meV_per_atom": 0}, "notes_on_the_results": {"notes": ["By their coarse meshes of k-points, the list's energies can be several meV off.", "Spins are opposed in half of the Fe–Fe pairs at 4.94 Å and in all at 5.46 Å. The spins form alternating (110) layers, 4.6 Å apart.", "This is the lowest state found from seven collinear starts. The list's distances and energies, per Fe, are from rougher runs with fewer k-points, on the structure relaxed from parallel spins. With the full k-points, and relaxed only where that promised a gain, this state lies 8.3 meV per Fe below parallel spins. Relaxing this order promised next to no gain, so its structure is the one to which the parallel start relaxed. The list leaves out further states, from +0.3 up."]}}